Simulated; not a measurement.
{"formula": "Mg3Zn2", "space_group": "Immm", "property": "orbital make-up of the electronic states", "method": {"name": "r²SCAN, with Löwdin's projections of the states", "program": "our DFT code", "known_error": "In our tests on 61 crystals, our DFT code and VASP agreed within 0.05 eV on a centre and 1 point on a share nine times in ten, but another choice of orbitals often changes a share by 10 to 60% of itself, and typically moves a centre by 0.1 eV, or by 0.3 for an early metal's d and 0.7 for a metal's p."}, "notes": ["Our DFT code projects the states on free atoms' orbitals, made orthogonal by Löwdin's method, and our own script averages over energy, so counts and shares are approximate.", "A shell's centre is the mean energy of the middle 80% of its filled states, over all its element's atoms, and its marks are the means around their 10% and 90% points. Its count includes its share of the bonds, so a formally empty shell has one too.", "In our tests against measurement (in arXiv:1505.05245 and arXiv:2007.11150), r²SCAN put the d states of Zn and Cd 1.6 to 3.2 eV too high.", "Energies are from the Fermi level, and states are counted down to −17 eV. A shell may have gaps between its marks, so its centre is a mean and needn't be a level. Weight in a distant band can pull a mark far out, and the centre too.", "Densities of states are of both spins, and are converged to about 5%, except beside narrow peaks and in dips. Those at the Fermi level are averaged over about 0.1 eV, so beside a steep edge they take in its tail."], "caution": "Some of these results are doubtful; see the notes after them.", "structure": {"cell": {"a": 4.451, "b": 5.516, "c": 7.767}, "sites": [["Mg", "2a", 0, 0, 0], ["Mg", "4j", 0.5, 0, 0.3061], ["Zn", "4h", 0, 0.2236, 0.5]], "relaxed_in": "r²SCAN", "starting_structure": "a calculated one from the Alexandria database"}, "values": {"filled_shells": {"Zn 3d": {"electrons_per_atom": 10.0, "centre_eV": -7.69, "lower_mark_eV": -8.0, "upper_mark_eV": -7.4}}, "states_at_the_fermi_level_per_eV_per_atom": 0.27, "mean_states_per_eV_per_atom_in_ranges_from_the_fermi_level": {"−1.5 to 0 eV": 0.34, "−0.3 to 0 eV": 0.27, "0 to 0.3 eV": 0.3, "0 to 1.5 eV": 0.31}, "shares_at_the_fermi_level_percent": {"Zn 3d": 1, "the rest": 99}, "states_at_the_fermi_level_per_eV_per_atom_of_its_element": {"Zn 3d": 0.004}}, "ground_state": {"method": "r²SCAN", "program": "our DFT code", "energy_above_hull_meV_per_atom": 39, "magnetic_order": "none"}, "notes_on_the_results": {"notes": ["Within 1.5 eV of the Fermi level the density of states, per eV and atom and averaged over about 0.1 eV, is highest (0.40) at −1.00 eV. Within 1.5 eV of the Fermi level it is lowest (0.27) at the Fermi level.", "The rest of the states lies in shells that aren't named, such as most elements' outer s, or in no orbital, as between the atoms. At the Fermi level it is so large that the named shells are a poor description. Most metals' empty p shells aren't projected on, so their neighbours' counts and shares take in part of that weight.", "The remaining notes are on the crystal's structure and ground state.", "Another structure of this formula, one built by analogy with a form of Ca₃Cd₂, in space group P4_2/mnm, lies 35 meV per atom below the crystal."]}, "run_times": {"this_property": ["Our DFT code, r²SCAN single point with density of states (5 atoms, 10×10×10 k-mesh, 19×19×19 k-mesh for the density of states): 17 s on 16 vCPUs (AMD EPYC)."]}}